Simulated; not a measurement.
{"formula": "Ti5Ni6Zn", "space_group": "Immm", "property": "electric field gradients and quadrupole couplings", "method": {"name": "r²SCAN", "program": "our DFT code", "known_error": "In our tests on 74 crystals, 83 quadrupole couplings of various elements lay typically 10% from the measured ones, and within 25% four times in five, though small ones can be far off."}, "notes": ["The gradients are for atoms at rest. Vzz is the tensor's principal value of largest size. A coupling is the size of eQVzz/h, for the isotope's tabulated quadrupole moment Q (Stone, IAEA, INDC(NDS)-0833, 2021). A site's number counts its element's sites in the structure's order."], "caution": "Some of these results are doubtful; see the notes after them.", "structure": {"cell": {"a": 4.18, "b": 6.03, "c": 12.545}, "sites": [["Ti", "2a", 0, 0, 0], ["Ti", "4i", 0, 0, 0.347], ["Ti", "4j", 0.5, 0, 0.1706], ["Ni", "4h", 0, 0.2804, 0.5], ["Ni", "8l", 0, 0.2315, 0.18], ["Zn", "2d", 0.5, 0, 0.5]], "relaxed_in": "r²SCAN", "starting_structure": "a calculated one from the Alexandria database"}, "values": {"sites": {"Ti1": {"Vzz_1e21_V_per_m2": -3.44, "asymmetry": 0.86, "isotope": "49Ti", "quadrupole_coupling_size_MHz": 20.5, "highest_NQR_line_MHz": 4.06}, "Ti2": {"Vzz_1e21_V_per_m2": 1.96, "asymmetry": 0.19, "isotope": "49Ti", "quadrupole_coupling_size_MHz": 11.7, "highest_NQR_line_MHz": 2.51}, "Ti3": {"Vzz_1e21_V_per_m2": 0.2, "asymmetry": 0.85, "isotope": "49Ti", "quadrupole_coupling_size_MHz": 1.17, "highest_NQR_line_MHz": 0.231}, "Ni1": {"Vzz_1e21_V_per_m2": 2.59, "asymmetry": 0.78, "isotope": "61Ni", "quadrupole_coupling_size_MHz": 10.1, "highest_NQR_line_MHz": 5.56}, "Ni2": {"Vzz_1e21_V_per_m2": 1.48, "asymmetry": 0.44, "isotope": "61Ni", "quadrupole_coupling_size_MHz": 5.79, "highest_NQR_line_MHz": 2.99}, "Zn": {"Vzz_1e21_V_per_m2": -1.7, "asymmetry": 0.58, "Vzz_axis": "along a", "isotope": "67Zn", "quadrupole_coupling_size_MHz": 5.03, "highest_NQR_line_MHz": 1.43}}}, "ground_state": {"method": "r²SCAN", "program": "our DFT code", "energy_above_hull_meV_per_atom": 49, "magnetic_order": "none"}, "notes_on_the_results": {"notes": ["The gradient at Ni1 and Ni2 is less sure than the known error says. In our repeats of gradients over 0.3 × 10²¹ V/m² that passed our other checks, our DFT code's and VASP's sizes differed by over a quarter at 17 of 48 sites of Ni and 12 of 44 of Ir, against 4% of all others.", "At Ti1, Ti2, Ti3, Ni1 and Ni2, a coarser mesh of k-points may change the gradient by up to a quarter, or by 0.04 × 10²¹ V/m² where it is small.", "Where the asymmetry is near 1, Vzz's sign and axis say little."]}, "run_times": {"this_property": ["Our DFT code, r²SCAN single point with electric field gradients (12 atoms, 1,125 k-points): 12 s on 16 vCPUs (AMD EPYC).", "Our DFT code, r²SCAN single point with electric field gradients (12 atoms, 540 k-points): 31 s on 4 vCPUs (AMD EPYC).", "Together these used 5.3 vCPU-minutes."]}}